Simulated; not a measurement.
{"formula": "Rb2Cu3CoF12", "space_group": "P-1", "property": "magnetic ordering temperature, exchange couplings and magnons", "method": {"name": "r²SCAN+U (U = 3 eV on Cu and 2.3 eV on Co) fit to collinear orders' energies, with a classical Monte Carlo", "program": "The DFT code and UppASD 6.0.2", "known_error": "On oxides and fluorides with a U it was mostly too low, and came within a quarter of the measured ordering temperature for 7 of 9 in our first test but only 1 of 11 in a second, where it gave 0.1 to 2 times the measured one, and it was far too high for a ferromagnetic iodide."}, "notes": ["These values belong to the calculated collinear order, which may well not be the real one, and another order would have others.", "The couplings are from the energies of collinear orders, with the relaxed crystal held. 25 runs were made, in cells of up to 36 atoms. The k-meshes have 32 to 64 points.", "The Curie–Weiss temperature is much rougher than an ordering temperature, and can have the wrong sign where couplings compete.", "With a U the couplings and magnons may still be too strong. Classical spins order too low, which can hide that in the temperature.", "An element's sites are numbered as they come in the structure.", "The remaining notes are on the crystal's structure and ground state.", "In our tests on five chlorides and bromides, the gap in r²SCAN with a U was up to 1.5 eV too narrow. We have tested no fluoride, whose gap may be several eV too narrow.", "r²SCAN+U can choose the wrong magnetic order, or give one to a crystal that really has none.", "Where Cu is beyond divalent, the gap and the moments can be false: r²SCAN with a U gave both to LaCuO₃, whose films are paramagnetic metals (Wang et al., arXiv:2504.07369, 2025).", "With a U, an order of the d orbitals can distort a crystal far more than it really does."], "caution": "The crystal's structure or ground state is in some doubt; see the notes after the results.", "structure": {"cell": {"a": 7.009, "b": 7.095, "c": 7.17, "alpha": 118.16, "beta": 91.19, "gamma": 118.7}, "sites": [["Rb", "2i", 0.4145, 0.2929, 0.6575], ["Cu", "1a", 0, 0, 0], ["Cu", "1c", 0, 0.5, 0], ["Cu", "1d", 0.5, 0, 0], ["Co", "1g", 0, 0.5, 0.5], ["F", "2i", 0.0879, 0.6337, 0.3079], ["F", "2i", 0.1025, 0.2523, 0.9366], ["F", "2i", 0.1312, 0.3206, 0.3877], ["F", "2i", 0.3019, 0.8107, 0.707], ["F", "2i", 0.3154, 0.1204, 0.1196], ["F", "2i", 0.3397, 0.7184, 0.0268]], "relaxed_in": "r²SCAN+U (U = 3 eV on Cu and 2.3 eV on Co)", "starting_structure": "a calculated one from the Alexandria database"}, "values": {"curie_temperature_K": null}, "ground_state": {"method": "r²SCAN+U", "program": "dft", "energy_above_hull_meV_per_atom": 0, "magnetic_order": "ferrimagnetic", "kind_of_order_is_decided_in_this_method": false}, "notes_on_the_results": {"notes": ["Without a U, this fit gave KCuF₃ five times its measured temperature, so with spins on Cu none of the figures below is given as a value.", "They are fitted to E = −Σ J e·e over pairs of unit vectors, so a positive J favours parallel spins. There are 16 couplings, out to 6.3 Å, which take in those of longer bonds. Of the couplings, 6 are too small to tell from none, and taken as none. The fit misses the energies by 0.25 meV per spin, where those energies span 52 meV per spin. The spins are Cu2 1.0, Cu3 2.0, Cu1 1.0 and Co 4.0 μB, by the orders' net moments.", "The chief couplings in meV, each with the first atom's number of such neighbours and how their spins lie: Cu3–Cu1 −15.2 (2 at 3.50 Å, opposed), −1.6 (2 at 6.22 Å, opposed); Cu2–Cu1 −2.2 (2 at 3.55 Å, opposed); Cu2–Co −9.3 (2 at 3.59 Å, opposed); Cu2–Cu3 +3.5 (2 at 3.60 Å, parallel), −1.2 (2 at 6.27 Å, parallel); Cu3–Co −21.7 (2 at 3.64 Å, opposed), −1.6 (2 at 6.18 Å, opposed); Cu1–Co +0.6 (2 at 3.67 Å, parallel), −0.33 (2 at 6.13 Å, parallel).", "All of one atom's couplings add up to: Cu2 +27.5, Cu3 +84.9, Cu1 +38.5, Co +65.7 meV. In such a sum each counts as positive where it favours this order. In the model, parallel spins lie 52 meV per spin above this order, with the structure held.", "In the model this order is stable against every small turn, so no spiral, canting or other order lies lower.", "In a classical Monte Carlo (UppASD) it orders at 136 K, against 239 K in mean field. The Curie–Weiss temperature is −178 K for these classical spins. In a ferrimagnet the Curie–Weiss temperature describes only the susceptibility far above the transition, and says little about the transition itself.", "Magnons, by UppASD's linear spin-wave theory without anisotropy: their band is 90 meV wide, and the stiffness D of ħω = Dq² is 460 meV Å², the geometric mean of three principal values that run from 330 to 720. That is an exchange stiffness A of 1.4 pJ/m.", "With the same couplings, quantum spins that all had one S would have mean-field and Curie–Weiss temperatures (S + 1)/S times as large as these classical ones. But the model's moments differ in size, and if the real spins do too, no such factor holds.", "The remaining notes are on the crystal's structure and ground state.", "The crystal's relaxation moved far from the starting structure.", "The crystal's relaxation began in space group R-3m with 18 atoms in the primitive cell, and didn't keep that symmetry.", "The magnetic order is undecided, since the order that was lowest in rougher runs has no final run on this structure.", "The pattern of the opposed spins is in doubt, since the order that was lowest in rougher runs seems to lack a change of structure by which the ground state gained."]}, "run_times": {"this_property": ["r²SCAN+U single point, 25 runs (spin-polarised): from 9 s (18 atoms, 4×4×4 k-mesh) to 72 s (36 atoms, 32 k-points) on 16 vCPUs, summing to 14 min.", "UppASD, classical Heisenberg Monte Carlo temperature scan with the model's ground state and spin waves (4 spins and 20 couplings per cell, supercells of some thousands of spins): 15 s on 16 vCPUs (AMD EPYC).", "Together these used 3.7 vCPU-hours."]}}